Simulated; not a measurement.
{"material": "amorphous SiO₂/largely crystalline HfO₂ with an oxide layer of Eu, at 3.6×10¹⁴ cations/cm²", "family": "thinner and thicker dipole layers between amorphous silica and largely crystalline hafnia", "design": {"dopant": "Eu", "codopant": null, "share": 50, "cations": 4}, "added_cations_1e14_per_cm2": {"Eu": 3.63}, "method": "Learned potentials made this structure. NEP89 quenched the two films, and PET-MAD relaxed them, and then, with every mass set to 25 u, melted the middle of the stack at 5000 K, held it at 3200 K for 4.5 ps, cooled it to 1400 K in 9 ps and then to 100 K, and relaxed it. r²SCAN in VASP at 420 eV (PAW, Γ point, dipole correction) then relaxed it for up to 12 steps, towards 0.12 eV/Å. Atoms tagged 0 stayed where the potentials put them, and those tagged 2 moved as one body. A threshold shift is the vacuum step of a blank, which is the same stack with a layer of HfO₂, less this stack's. The learned potential is poor for open 4f shells, so it melted Y in place of Eu, and only the DFT relaxation tells the two apart. There Eu is trivalent, with its 4f electrons held in the core, so their levels are left out of the gap. Our DFT code has no PAW file of Eu, Gd or Yb with 4f in the core, so VASP calculated these cells. The undoped ones are our DFT code's. The blank's layer has as many cations as this one. What HSE06 adds to the blank is taken from a blank with eight. No cell was tested for whether bonds still join the silica to the hafnia.", "check_against_measurements": "At this dose the method failed its check. With La, Al and Y, mean shifts from the blank were 0.165 V off, where predicting no shift gives 0.166, though the three came out in the measured order. From the stack with no layer, which wasn't the check's zero, they were 0.05 V off. The measured values were interpolated or scaled from other doses, and the other elements and quantities are unchecked at this one. No measured shift was compared for Eu.", "limits": "There is no silicon channel, gate metal or fixed charge, and the layer was put at the interface by hand. The potentials have no explicit long-range electrostatics. PET-MAD's energies favour large dipoles more than r²SCAN's do, so it probably exaggerates differences between layers. The slab's free faces can set its gap. The melt's height is fixed by an assumed volume for each oxide, which the added thickness mostly repeats.", "note": "This is one small glass. Its step scatters from glass to glass by 0.6 to 1.2 V, depending on the layer, so only the mean of many is a prediction. A state's shares are of its weight inside VASP's PAW spheres, and another division would give other shares.", "zero_of_the_shifts": "The blank only adds HfO₂ to HfO₂, which should shift nothing, yet its vacuum step lies 0.21 ± 0.05 V from that of the stack with no layer, for an unknown cause. So the zero of these shifts is unsure by about that much, and those from the blank were mostly more negative than the measured ones.", "threshold_shift_of_all_cells_V": {"mean": -0.26, "standard_error": 0.078, "cells": 127, "mean_from_the_stack_with_no_layer": -0.049}, "r2SCAN": {"vacuum_step_hafnia_less_silica_eV": -0.608, "slab_gap_eV": 4.123, "highest_filled_state_shares": {"Si": 0.0, "O": 0.93, "Hf": 0.07, "Eu": 0.0}, "lowest_empty_state_shares": {"Si": 0.04, "O": 0.24, "Hf": 0.61, "Eu": 0.11}, "threshold_shift_V": -1.048, "largest_force_left_eV_per_angstrom": 0.924, "dopants": {"Eu": {"effective_coordination_number": 6.01, "oxygen_bond_angstrom": 2.348, "share_of_its_oxygens_on_Si": 0.63, "share_of_its_oxygens_on_Hf": 0.47}}, "Si_O_Si_bridges": 45, "oxygens_on_one_Si": 7, "O_O_bonds": 0}, "structure_from_the_learned_potentials": {"cell_angstrom": [10.5, 10.5, 28.0], "elements": "Si O O Si O O Si O O O O O O O O O O O Si Si O Si O O O O Si Si O O Si O O Si Si O Si O Si Si O O O O Si Si O O O O O O O Si Si O O O Si Si Si O O Si O O O Si O O O Si O O O O Hf O O O O Hf O O O O Hf O O O O O O Hf O Hf O O Hf O O O O Hf Hf Hf Hf Hf O Hf Hf Hf Hf O Hf Hf Hf O Hf O O O O Hf O Hf O O O O O O O O O O Hf O O Hf O Hf O O O O Eu O O O O Eu Eu Eu", "tags": "0010011010001101100100001001101110110010011110000110110111001001011101011112112111121122221212222122122211212111212211221112211122121222112221121111111111", "positions_angstrom": [[9.808, 4.388, 6.254], [6.827, 3.411, 8.048], [0.36, 5.603, 12.847], [0.954, 9.727, 6.702], [6.502, 7.398, 5.706], [4.985, 6.593, 10.076], [2.941, 4.478, 9.403], [2.878, 5.903, 8.61], [8.292, 7.839, 10.016], [0.759, 0.532, 5.716], [5.803, 4.938, 6.258], [9.678, 7.114, 7.71], [5.37, 5.35, 12.637], [4.994, 1.413, 11.68], [9.866, 4.404, 7.869], [3.027, 8.207, 9.745], [10.288, 0.738, 12.211], [4.779, 7.23, 7.543], [6.358, 0.833, 6.69], [8.152, 9.341, 10.628], [8.28, 4.0, 5.86], [10.03, 7.358, 6.147], [0.396, 3.266, 5.762], [7.738, 0.859, 7.589], [6.087, 4.252, 10.501], [0.888, 8.255, 6.021], [6.811, 3.658, 6.452], [10.355, 9.609, 12.482], [3.223, 10.077, 11.544], [4.859, 0.7, 7.406], [10.291, 3.938, 9.391], [3.062, 7.722, 12.552], [7.792, 1.675, 11.781], [3.263, 0.778, 7.84], [5.813, 3.26, 9.26], [3.408, 4.764, 10.998], [3.914, 7.117, 8.886], [10.159, 9.804, 7.724], [6.438, 1.068, 11.061], [6.037, 6.415, 6.901], [4.265, 3.652, 8.867], [9.88, 3.29, 12.5], [6.235, 1.752, 9.623], [1.446, 3.866, 9.426], [4.998, 5.317, 11.081], [0.844, 1.93, 6.567], [7.196, 6.24, 8.06], [6.655, 10.052, 5.709], [10.175, 5.834, 5.58], [2.512, 2.185, 11.723], [9.736, 5.029, 10.494], [2.39, 1.992, 7.13], [0.936, 8.891, 11.49], [3.47, 1.095, 11.091], [7.415, 8.677, 6.103], [8.83, 9.134, 12.089], [9.717, 2.533, 10.078], [3.305, 1.025, 9.442], [9.21, 0.554, 8.236], [8.287, 7.394, 8.478], [9.402, 1.978, 11.604], [6.299, 2.237, 5.845], [8.869, 8.301, 5.459], [2.573, 8.632, 11.313], [10.222, 1.77, 7.766], [8.113, 5.332, 12.675], [6.663, 9.948, 10.877], [6.721, 5.685, 13.515], [7.6, 8.695, 7.745], [8.934, 0.009, 9.771], [2.43, 9.941, 7.37], [9.585, 4.914, 12.146], [6.215, 2.835, 18.406], [6.535, 9.377, 15.124], [6.2, 5.447, 18.714], [6.354, 9.134, 22.53], [6.234, 4.307, 16.842], [4.382, 0.17, 13.906], [2.856, 9.136, 22.532], [9.866, 0.264, 18.917], [3.018, 8.078, 18.506], [9.883, 10.056, 17.16], [8.204, 3.819, 17.066], [4.601, 6.731, 20.528], [8.224, 0.795, 16.914], [2.597, 5.311, 14.434], [4.599, 2.733, 22.104], [9.852, 6.695, 22.489], [1.103, 9.456, 20.719], [2.852, 3.882, 22.541], [6.627, 7.299, 13.594], [6.35, 1.44, 22.475], [2.655, 2.787, 14.773], [2.853, 0.071, 20.998], [1.095, 1.485, 20.519], [6.355, 0.071, 21.002], [4.598, 1.48, 20.518], [2.81, 0.431, 18.887], [9.854, 0.075, 21.005], [9.854, 9.138, 22.536], [0.744, 8.557, 17.409], [4.604, 9.454, 20.713], [8.103, 1.484, 20.522], [4.604, 7.987, 22.108], [1.228, 2.004, 18.31], [8.152, 2.08, 18.454], [1.1, 2.733, 22.109], [4.095, 1.501, 15.19], [6.347, 3.882, 22.531], [2.682, 4.367, 16.225], [1.311, 6.869, 18.483], [9.892, 4.893, 16.922], [8.105, 7.987, 22.109], [4.372, 0.251, 16.812], [6.351, 5.322, 21.008], [2.851, 5.322, 21.014], [4.612, 6.604, 18.401], [9.955, 2.844, 18.72], [1.103, 7.989, 22.114], [9.851, 1.442, 22.479], [4.413, 5.343, 16.766], [5.416, 2.727, 15.896], [1.159, 0.59, 16.815], [9.853, 5.325, 21.015], [8.106, 6.733, 20.526], [2.633, 9.504, 17.204], [2.92, 8.511, 15.485], [6.298, 0.27, 18.811], [8.103, 4.207, 20.722], [8.107, 9.456, 20.716], [2.806, 5.528, 18.918], [2.853, 6.694, 22.485], [8.449, 8.666, 16.838], [2.849, 1.44, 22.47], [1.102, 4.208, 20.727], [6.356, 6.691, 22.479], [6.658, 9.618, 17.051], [5.559, 8.101, 17.539], [4.598, 4.204, 20.716], [8.101, 2.736, 22.108], [9.85, 3.884, 22.541], [4.643, 1.56, 18.449], [1.441, 5.989, 16.646], [1.099, 6.736, 20.531], [3.125, 2.772, 17.732], [9.629, 6.314, 15.464], [1.991, 3.877, 12.902], [10.415, 9.007, 14.008], [10.086, 5.746, 18.687], [0.857, 3.508, 16.752], [6.725, 5.085, 14.994], [4.656, 8.61, 14.044], [8.357, 8.034, 14.7], [1.287, 7.032, 14.581]]}, "structure_after_r2SCAN": {"cell_angstrom": [10.5, 10.5, 28.0], "elements": "Si O O Si O O Si O O O O O O O O O O O Si Si O Si O O O O Si Si O O Si O O Si Si O Si O Si Si O O O O Si Si O O O O O O O Si Si O O O Si Si Si O O Si O O O Si O O O Si O O O O Hf O O O O Hf O O O O Hf O O O O O O Hf O Hf O O Hf O O O O Hf Hf Hf Hf Hf O Hf Hf Hf Hf O Hf Hf Hf O Hf O O O O Hf O Hf O O O O O O O O O O Hf O O Hf O Hf O O O O Eu O O O O Eu Eu Eu", "tags": "0010011010001101100100001001101110110010011110000110110111001001011101011112112111121122221212222122122211212111212211221112211122121222112221121111111111", "positions_angstrom": [[9.808, 4.388, 6.254], [6.827, 3.411, 8.048], [0.59, 5.891, 12.58], [0.954, 9.727, 6.702], [6.502, 7.398, 5.706], [4.942, 6.64, 10.11], [2.974, 4.478, 9.404], [2.878, 5.903, 8.61], [8.273, 7.928, 10.007], [0.759, 0.532, 5.716], [5.803, 4.938, 6.258], [9.678, 7.114, 7.71], [5.54, 5.464, 12.623], [4.814, 2.035, 11.385], [9.866, 4.404, 7.869], [3.116, 8.376, 9.575], [10.221, 1.051, 12.198], [4.779, 7.23, 7.543], [6.358, 0.833, 6.69], [8.203, 9.423, 10.679], [8.28, 4.0, 5.86], [10.03, 7.358, 6.147], [0.396, 3.266, 5.762], [7.738, 0.859, 7.589], [6.101, 4.32, 10.472], [0.888, 8.255, 6.021], [6.811, 3.658, 6.452], [10.579, 9.987, 12.358], [3.664, 10.221, 11.498], [4.859, 0.7, 7.406], [10.356, 4.005, 9.342], [3.177, 7.846, 12.232], [7.786, 2.058, 11.891], [3.263, 0.778, 7.84], [5.862, 3.203, 9.32], [3.438, 4.756, 11.009], [3.914, 7.117, 8.886], [10.159, 9.804, 7.724], [6.376, 1.259, 11.404], [6.037, 6.415, 6.901], [4.265, 3.652, 8.867], [9.995, 3.599, 12.405], [6.418, 1.756, 9.788], [1.497, 3.83, 9.406], [5.012, 5.346, 11.09], [0.844, 1.93, 6.567], [7.196, 6.24, 8.06], [6.655, 10.052, 5.709], [10.175, 5.834, 5.58], [2.274, 2.062, 11.717], [9.927, 5.25, 10.308], [2.39, 1.992, 7.13], [1.217, 9.433, 11.332], [3.432, 1.281, 11.002], [7.415, 8.677, 6.103], [9.166, 9.193, 12.001], [9.659, 2.705, 10.057], [3.185, 1.012, 9.42], [9.21, 0.554, 8.236], [8.287, 7.394, 8.478], [9.352, 2.285, 11.605], [6.299, 2.237, 5.845], [8.869, 8.301, 5.459], [2.753, 8.887, 11.106], [10.222, 1.77, 7.766], [8.304, 5.617, 12.333], [6.767, 10.078, 11.133], [6.957, 6.158, 13.062], [7.6, 8.695, 7.745], [8.941, 0.077, 9.779], [2.43, 9.941, 7.37], [9.809, 5.209, 11.934], [6.847, 3.421, 17.747], [6.957, 9.533, 14.595], [6.852, 6.078, 18.061], [7.011, 9.734, 21.802], [6.914, 5.008, 16.35], [6.015, 0.877, 13.021], [3.513, 9.736, 21.804], [10.571, 0.817, 18.083], [3.616, 8.644, 17.685], [10.511, 10.504, 16.284], [8.803, 4.282, 16.362], [5.258, 7.331, 19.799], [8.826, 1.271, 16.158], [3.012, 5.537, 13.872], [5.256, 3.333, 21.375], [10.509, 7.295, 21.76], [1.76, 10.055, 19.99], [3.51, 4.481, 21.813], [6.903, 7.712, 12.617], [7.007, 2.04, 21.746], [3.521, 3.052, 14.293], [3.51, 0.67, 20.27], [1.752, 2.085, 19.79], [7.012, 0.671, 20.273], [5.256, 2.08, 19.79], [3.477, 0.943, 18.126], [10.511, 0.675, 20.276], [10.511, 9.738, 21.808], [1.391, 9.03, 16.551], [5.261, 10.053, 19.984], [8.76, 2.084, 19.794], [5.261, 8.587, 21.38], [1.817, 2.434, 17.575], [8.756, 2.569, 17.707], [1.757, 3.333, 21.38], [5.175, 2.09, 14.358], [7.004, 4.482, 21.803], [3.424, 4.801, 15.674], [1.924, 7.447, 17.783], [10.594, 5.2, 16.44], [8.762, 8.587, 21.381], [5.094, 0.92, 16.004], [7.008, 5.921, 20.279], [3.508, 5.922, 20.286], [5.202, 7.25, 17.746], [10.584, 3.416, 17.93], [1.76, 8.589, 21.385], [10.508, 2.042, 21.751], [5.046, 5.955, 16.14], [6.073, 3.496, 15.267], [1.788, 1.073, 16.039], [10.51, 5.925, 20.287], [8.763, 7.333, 19.798], [3.266, 10.111, 16.406], [3.663, 9.21, 14.699], [6.982, 0.908, 18.094], [8.76, 4.807, 19.993], [8.764, 10.056, 19.988], [3.453, 6.146, 18.255], [3.51, 7.294, 21.756], [9.024, 9.138, 16.267], [3.506, 2.04, 21.741], [1.759, 4.808, 19.998], [7.013, 7.291, 21.751], [7.289, 10.156, 16.41], [6.218, 8.808, 17.222], [5.255, 4.804, 19.988], [8.758, 3.335, 21.38], [10.507, 4.484, 21.812], [5.268, 2.16, 17.744], [2.11, 6.351, 16.102], [1.756, 7.336, 19.802], [3.707, 3.368, 17.266], [10.21, 6.607, 15.08], [1.96, 3.875, 12.852], [10.79, 9.493, 13.906], [10.74, 6.265, 18.086], [1.534, 3.854, 15.916], [7.328, 6.184, 14.655], [5.277, 9.152, 13.11], [8.719, 8.105, 14.271], [1.808, 7.406, 14.109]]}, "run_times": ["melt and quench of 2 cells with the learned potential PET-MAD, 64 runs (154 atoms): 1,886 to 5,614 s each on 4 vCPUs (AMD EPYC, Intel Xeon).", "r²SCAN relaxation in VASP, 127 runs (154 atoms): 874 to 3,984 s each on 16 vCPUs (AMD EPYC, Intel Xeon).", "HSE06 single point in VASP, 4 runs (154 atoms): 1,485 to 1,872 s each on 16 vCPUs (AMD EPYC, Intel Xeon)."]}